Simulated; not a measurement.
{"formula": "Na2Cu5Si4O14", "space_group": "P-1", "property": "band gap", "method": {"name": "HSE06, without phonons or spin–orbit coupling", "program": "dft", "known_error": "In our tests on nine magnetic oxides of copper, HSE06's gap was always wider than the measured one, by 1.4 eV on average."}, "notes": ["Whether the gap is direct is judged in the zone of the magnetic cell, which is twice as large as the crystal's primitive cell and folds its bands.", "Excitations within a partly filled d shell can absorb light far below this gap.", "The remaining notes are on the crystal's structure and ground state.", "r²SCAN can choose the wrong magnetic order, or give one to a crystal that really has none."], "values": {"band_gap_eV": 4.04, "gap_type": "direct", "least_direct_gap_eV": 4.04, "sizes_of_the_largest_moments_within_atomic_spheres_μB": {"Cu": 0.76}}, "structure": {"cell": {"a": 5.785, "b": 7.798, "c": 8.003, "alpha": 63.71, "beta": 87.16, "gamma": 69.03}, "sites": [["Na", "2i", 0.2712, 0.8661, 0.4414], ["Cu", "1a", 0, 0, 0], ["Cu", "2i", 0.0832, 0.6071, 0.8197], ["Cu", "2i", 0.3114, 0.5673, 0.2728], ["Si", "2i", 0.1911, 0.2119, 0.5903], ["Si", "2i", 0.485, 0.7596, 0.8627], ["O", "2i", 0.0122, 0.7969, 0.2567], ["O", "2i", 0.0762, 0.1938, 0.4218], ["O", "2i", 0.2207, 0.362, 0.0543], ["O", "2i", 0.3012, 0.3907, 0.5274], ["O", "2i", 0.3051, 0.7788, 0.0218], ["O", "2i", 0.4068, 0.6387, 0.7647], ["O", "2i", 0.437, 0.9942, 0.7038]], "relaxed_in": "r²SCAN", "starting_structure": "a calculated one from the Materials Project"}, "ground_state": {"method": "r²SCAN", "program": "dft", "energy_above_hull_meV_per_atom": 29, "band_gap_eV": 1.64, "magnetic_order": "antiferromagnetic"}, "run_times": {"this_property": ["HSE06 single point with band energies (50 atoms, 16 k-points, bands at 4 k-points, spin-polarised): 20 min on 32 vCPUs (AMD EPYC)."]}}